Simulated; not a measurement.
{"step": "SiHOC(CH3)(CHC(CH3)(O))* → acac* + SiH*", "abbreviations": {"acac": "acetylacetonate, C5H7O2"}, "face": "Ir(100)", "about": "Part of a network of reactions for the thermal atomic layer deposition of Ir on itself. The slab was cut from the crystal at rev-vdW-DF2's lattice (a = 3.859 Å), and is 7.7 Å thick, with its lowest 60% of atoms held. In rev-vdW-DF2 its surface energy is 22% above that of the lowest face that was tried, (111). In rev-vdW-DF2's tests of this slab with Cl, CO and an adatom, a finer k-mesh than the energies' moved an energy of adsorption by up to 0.009 eV (0.5%), a wider cell (where the site was the same) by 0.02 eV (0.9%), and more held layers by 0.06 eV (3.3%), where the percentages are of those energies' mean size. This face is as it was cut. A real clean Ir(100) takes on a denser, nearly hexagonal top layer, which many adsorbates undo, and which wasn't calculated.", "method": "Plane-wave PAW DFT in our DFT code. rev-vdW-DF2 made the structures and vibrations, from starts that learned potentials proposed, and r²SCAN+rVV10, optB88-vdW and RPBE are single points on those structures. optB88-vdW is close kin to rev-vdW-DF2, so their agreement shows little, and RPBE has no dispersion, so it binds large fragments too weakly. A star marks what is adsorbed. Each fragment is alone in its cell on a clean face, where a film that grows is crowded and rough. Energies are electronic, with no zero-point energy unless they say so. The slab is Ir80, with its lowest 48 atoms held, in a cell of 1.19 nm² by 25 Å, with a dipole correction. Its k-mesh is 2×2 shifted for structures and 3×3 shifted for energies, which are extrapolated from a Gaussian smearing of 0.2 eV. Each energy had a search for lower electronic states. rev-vdW-DF2's also tested for a magnet, and the other methods have spin only where it found one. Wavenumbers are with the slab held still, so by the reduced mass the stretch of a bond to one of its atoms is too low, by up to about half where that atom is much the lighter. Reactants and products are each at their lowest found, and apart, from runs that aren't among those timed here. Atoms count as bonded within 1.22 times the sum of their covalent radii plus 0.1 Å, and hollows of different stacking aren't told apart.", "search": "The learned potential PET-MAD began 18 scans and 40 guesses with the bonds half made, and refined the lowest, which it also tried at 24 other places. Another learned potential climbed from 32 copies of the lowest tops. DFT tried 3 of the lowest paths, and a lower one may exist. Moves between sites and conformers are taken to be faster than the step. One calculator jumped between all these structures, which is the likely cause of any warning on its trajectory's energy.", "known_errors": ["Against 15 barriers of small molecules on Ru, Rh, Ir and NiAl, derived from measurements (three are those of functionals that match molecular beams, one of them RPBE), the mean absolute error was 0.41 eV (46% of the mean size) in rev-vdW-DF2, 0.50 (55%) in r²SCAN+rVV10, 0.35 (39%) in optB88-vdW and 0.16 (18%) in RPBE. On average rev-vdW-DF2 put the 7 from the gas 0.56 eV (77%) too low, the 5 splittings on the surface 0.29 eV (31%) too low and the 3 recombinations 0.28 eV (22%) too high. In rev-vdW-DF2, 29 differences between them of over 0.2 eV (0.87 on average) were 58% off, and 86% had the right sign. So rev-vdW-DF2 missed our pass mark (0.2 eV and 25%, with differences under 50% off and 85% right in sign). RPBE met it. Trends between faces are barely tested. No measured case had a halogen, a precursor or a large ligand, or was on Mo or a silicide.", "A random 162 steps were searched again on PET-MAD alone, about three times as hard and from another seed. In rev-vdW-DF2 its top was over 0.1 eV lower (about 14% of a typical barrier) in 24, and that much higher in 11. Only 10 of the lower ones were converged saddles that lead to the products, and those were at most 0.5 eV lower.", "As a test of the program alone, VASP made r²SCAN+rVV10 single points on the same structures for 1099 steps of smaller fragments without spin. Its barriers differed from our DFT code's by a mean 0.004 eV (0.6% of their mean size), and by at most 0.03."], "outcome": "The top is a saddle that was converged on DFT's forces, with a negative curvature along its mode. DFT relaxations from its two sides gave the structures before and after it. Those could stop at 0.05 eV/Å, so either may be a shelf and no true minimum.", "top_above_the_reactants_eV": {"rev-vdW-DF2": 0.28, "r²SCAN+rVV10": 0.3, "optB88-vdW": 0.31, "RPBE": 0.23, "range": "0.08 eV, 29% of their mean size (0.03 eV without RPBE)"}, "reaction_energy_eV": {"rev-vdW-DF2": -0.55, "r²SCAN+rVV10": -0.68, "optB88-vdW": -0.45, "RPBE": -0.63, "range": "0.23 eV, 40% of their mean size (0.23 eV without RPBE)", "signs": "agree"}, "rates": {"about": "By transition-state theory, at kT/h over the highest in free energy of the top and the two sides, with no tunnelling, diffusion or count of equivalent paths. Where two fragments meet, a constant is per site, and is to be multiplied by both coverages. The adsorbate's atoms vibrate harmonically on a rigid slab, with imaginary modes and those under 50 cm⁻¹ raised to that, which understates the entropy of what is loosely bound.", "°C": [200, 300, 400], "forward": {"rev-vdW-DF2_zero_point_change_to_the_top_eV": -0.01, "rev-vdW-DF2_prefactor_over_the_top_at_300_°C_per_s": "6.0e+12", "log10_rate_constant_per_s": {"rev-vdW-DF2": [9.8, 10.4, 10.7], "r²SCAN+rVV10": [9.6, 10.2, 10.6], "optB88-vdW": [9.5, 10.1, 10.5], "RPBE": [10.3, 10.8, 11.1], "range": [0.8, 0.7, 0.6], "range_without_RPBE": [0.3, 0.3, 0.2]}}, "backward": {"rev-vdW-DF2_zero_point_change_to_the_top_eV": 0.01, "rev-vdW-DF2_prefactor_over_the_top_at_300_°C_per_s": "6.9e+12", "log10_rate_constant_per_s": {"rev-vdW-DF2": [3.8, 5.4, 6.5], "r²SCAN+rVV10": [2.2, 4.1, 5.4], "optB88-vdW": [4.6, 6.0, 7.0], "RPBE": [3.5, 5.1, 6.3], "range": [2.4, 1.9, 1.6], "range_without_RPBE": [2.4, 1.9, 1.6]}}}, "in_rev-vdW-DF2": {"apart": {"SiHOC(CH3)(CHC(CH3)(O))*": "C to 1 Ir (×2); O to 1 Ir; C to 2 Ir; Si to 2 Ir", "acac*": "C to 1 Ir (×2); O to 1 Ir (×2); C to 2 Ir", "SiH*": "Si to 4 Ir"}, "along_the_path": {"before": {"eV_against_the_top_on_the_structures_mesh": -0.13, "parting_O14–Si15_Å": 1.76, "bonded": "C to 1 Ir (×2); O to 2 Ir; Si to 2 Ir"}, "top": {"eV_against_the_top_on_the_structures_mesh": 0.0, "parting_O14–Si15_Å": 2.09, "bonded": "C to 1 Ir (×2); O to 2 Ir; Si to 4 Ir"}, "after": {"eV_against_the_top_on_the_structures_mesh": -0.16, "parting_O14–Si15_Å": 3.08, "bonded": "C to 1 Ir (×2); O to 2 Ir; Si to 4 Ir"}}, "at_the_top": {"bonds_to_the_slab_Å": {"C5–Ir(s)": [2.2], "O6–Ir(s)": [2.09, 2.13], "C7–Ir(s)": [2.18], "Si15–Ir(s)": [2.38, 2.39, 2.62, 2.7]}, "own_bonds_Å": {"C1–C5": 1.52, "C5–O6": 1.44, "C5–C7": 1.5, "C7–C9": 1.47, "C9–C10": 1.5, "C9–O14": 1.27, "O14–Si15": 2.09, "Si15–H16": 1.49}, "bader_charge_e": 0.28, "bader_charges_e": {"C1": 0.03, "C5": 0.35, "O6": -0.92, "C7": -0.12, "C9": 0.82, "C10": 0.01, "O14": -1.2, "Si15": 1.68}, "work_function_eV": {"clean": 5.81, "with_it": 4.92}, "d_band_centre_of_the_bonded_atoms_when_clean_eV": -2.02, "largest_move_of_a_slab_atom_Å": 0.21, "wavenumbers_cm-1": "121i 91 99 130 158 170 198 221 241 260 263 310 358 365 428 445 522 525 548 603 613 772 774 842 908 931 972 997 1020 1046 1145 1161 1306 1339 1350 1398 1422 1423 1426 1474 2128 2926 2931 2937 3002 3005 3046 3053", "structure_Å": "C1 0.00 0.00 3.15; H2 0.86 -0.62 2.86; H3 -0.58 -0.54 3.92; H4 0.37 0.94 3.58; C5 -0.91 0.22 1.95; O6 -1.33 -1.09 1.55; C7 -2.10 1.12 2.13; H8 -2.97 0.63 2.59; C9 -1.83 2.43 2.74; C10 -2.96 3.15 3.42; H11 -3.94 2.79 3.08; H12 -2.87 2.97 4.51; H13 -2.87 4.23 3.26; O14 -0.69 2.96 2.80; Si15 1.05 2.75 1.65; H16 1.73 2.75 2.97; Ir(s) -0.04 1.20 0.18; Ir(s) -2.83 -1.41 0.06; Ir(s) 0.04 -1.47 0.03; Ir(s) -2.79 1.36 0.07; Ir(s) -0.05 4.06 0.00; Ir(s) 2.68 1.32 0.04; Ir(s) 2.67 4.03 0.03"}}, "run_times": ["a search for a fragment's poses with the learned potential PET-MAD (96 atoms): 1,140 s on 16 vCPUs (AMD EPYC).", "a search for a step's saddles with the learned potential PET-MAD (96 atoms): 1,408 s on 16 vCPUs (AMD EPYC).", "rev-vdW-DF2 search for a saddle and its ends in our DFT code, with the learned potential PET-MAD choosing the steps (96 atoms): 2,488 s on 16 vCPUs (Intel Xeon).", "rev-vdW-DF2 relaxation of a slab in our DFT code (80 atoms): 58 s on 16 vCPUs (Intel Xeon).", "rev-vdW-DF2 single point on a slab in our DFT code, with a search for lower electronic states, 3 runs (80 to 96 atoms): 29 to 641 s each on 16 vCPUs (AMD EPYC, Intel Xeon).", "r²SCAN+rVV10 single point on a slab in our DFT code, with a search for lower electronic states, 2 runs (80 to 96 atoms): 193 to 400 s each on 16 vCPUs (AMD EPYC).", "optB88-vdW single point on a slab in our DFT code, with a search for lower electronic states, 2 runs (80 to 96 atoms): 49 to 111 s each on 16 vCPUs (AMD EPYC).", "RPBE single point on a slab in our DFT code, with a search for lower electronic states, 2 runs (80 to 96 atoms): 56 to 218 s each on 16 vCPUs (AMD EPYC, Intel Xeon).", "searches for saddles and their ends with a learned potential, and not DFT (96 atoms): 29 s on one shared H100.", "rev-vdW-DF2 force constants of an adsorbate by finite differences in our DFT code, 3 runs (96 atoms): 1,168 to 1,824 s each on 16 vCPUs (AMD EPYC, Intel Xeon)."]}